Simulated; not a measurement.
{"formula": "ZnSe", "space_group": "R3m", "property": "refractive index and optical absorption", "method": {"name": "r²SCAN by independent particles, moved to HSE06's gap, without excitons, local fields, phonons or spin–orbit coupling", "program": "dft", "known_error": "In our tests on 54 crystals with direct gaps over 1.2 eV, it missed the refractive index measured below the gap by 3% on average, while Abbe numbers were about a quarter too high, and absorption near the edge was often only half the measured."}, "notes": ["The onsets share the error of HSE06's gap. In our tests on 150 semiconductors to which it gave 1 to 4 eV, HSE06 missed the measured gap by 0.3 eV on average, and was up to about 1 eV too narrow in ionic ones.", "The remaining notes are on the crystal's structure and ground state.", "The gap in r²SCAN is typically 20 to 30% too narrow, by our tests."], "caution": "Some of these results are doubtful; see the notes after them.", "structure": {"cell": {"a": 4.004, "c": 58.965}, "sites": [["Zn", "3a", 0, 0, 0], ["Zn", "3a", 0, 0, 0.1112], ["Zn", "3a", 0, 0, 0.2224], ["Zn", "3a", 0, 0, 0.3889], ["Zn", "3a", 0, 0, 0.6112], ["Zn", "3a", 0, 0, 0.8334], ["Se", "3a", 0, 0, 0.0416], ["Se", "3a", 0, 0, 0.1528], ["Se", "3a", 0, 0, 0.264], ["Se", "3a", 0, 0, 0.4306], ["Se", "3a", 0, 0, 0.6528], ["Se", "3a", 0, 0, 0.8751]], "relaxed_in": "r²SCAN", "starting_structure": "a calculated one from the Alexandria database"}, "values": {"refractive_index_at_long_wavelengths": 2.46, "electronic_permittivity": 6.04, "refractive_index_at_589_nm": 2.62, "refractive_index_at_589_nm_by_polarisation": {"across c": 2.62, "along c": 2.63}, "birefringence_at_long_wavelengths": 0.005, "birefringence_at_589_nm": 0.004, "abbe_number": null, "onset_of_direct_absorption_at_1_per_μm_eV": 2.47, "onset_above_band_gap_eV": 0.04, "onset_of_direct_absorption_at_10_per_μm_eV": 3.79, "direct_absorption_at_589_nm_per_μm": 0, "efficiency_of_an_ideal_solar_cell_0.5_μm_thick_by_direct_absorption_percent": 12.8}, "measured": ["Measured on ZnSe (zinc blende, F-43m): electronic permittivity 5.75.", "Measured on ZnSe (phase not stated): electronic permittivity 5.9 (optical dielectric constant).", "Measured on ZnSe (F-43m): electronic permittivity 6.1 (300 K).", "Measured on ZnSe (F-43m): refractive index 2.4 (at 2500 nm).", "Measured on ZnSe (zincblende, F-43m): refractive index 2.66 (wavelength within 546-633 nm).", "Measured on ZnSe (phase not stated): refractive index 2.39 (single crystal, at 10600 nm, cubic).", "Measured on ZnSe (F-43m): refractive index 2.66 (wavelength given as 500-600 nm).", "Measured on ZnSe (F-43m): refractive index 2.66 (at 588 nm).", "Measured on ZnSe (F-43m): refractive index 2.61 (at 600 nm, CVD material).", "Measured on ZnSe (F-43m): refractive index 2.4 (mean value)."], "ground_state": {"method": "r²SCAN", "program": "dft", "energy_above_hull_meV_per_atom": 0, "magnetic_order": "none"}, "notes_on_the_results": {"notes": ["Every transition is moved up by 0.55 eV, which makes the least direct gap 2.43 eV, as in HSE06. That is also its band gap.", "The transition across r²SCAN's least direct gap, at Γ, is allowed: its Kane energy 2|p|²/m is 8.57 eV, as a mean over polarisations (13 across c and 0.00 along c). That is summed over the 2 transitions within about 0.03 eV of the lowest. Another strong transition lies only 0.03 eV higher, and isn't counted.", "The polarisations' onsets lie close together: their spread, from where one reaches 1 per μm to where all do, is 0.03 eV.", "Up to 9 eV, the mean ε₂, smoothed, has peaks of 14 at 6.4 eV and 8.5 at 8.1 eV.", "The mean index rises by 0.1962 from 656 to 486 nm, for an Abbe number of 8.3, which doesn't count, since the crystal absorbs at or near those wavelengths.", "Sunlight (AM1.5G) offers 7.1 mA/cm² above the band gap of 2.43 eV, of which a film 500 nm thick on a mirror, with no reflection at its front, absorbs 6.5. With only the radiative loss of a perfect absorber with that gap, a film's efficiency would be 12.8%.", "Spin–orbit coupling, which is left out, narrows the least direct gap by 0.14 eV, and may move the onsets by as much."]}, "run_times": {"this_property": ["HSE06 single point with band energies (12 atoms, 49 k-points, bands at 1 k-point): 48 s on 16 vCPUs (AMD EPYC).", "r²SCAN single point with independent-particle optics, 2 runs (12 atoms, 100 k-points): 28 s (1 k-point for the optics, 21 empty bands) and 8.3 min (52 empty bands) on 4 vCPUs (AMD EPYC).", "Together these used 48 vCPU-minutes."]}}